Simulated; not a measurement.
{"formula": "Cu9S5", "space_group": "R-3m", "property": "electric field gradients and quadrupole couplings", "method": {"name": "r²SCAN", "program": "dft", "known_error": "In our tests on 74 crystals, 83 quadrupole couplings of various elements lay typically 10% from the measured ones, and within 25% four times in five, though small ones can be far off."}, "notes": ["The gradients are for atoms at rest. Vzz is the tensor's principal value of largest size. A coupling is the size of eQVzz/h, for the isotope's tabulated quadrupole moment Q (Stone, IAEA, INDC(NDS)-0833, 2021). A site's number counts its element's sites in the structure's order."], "caution": "Some of these results are doubtful; see the notes after them.", "values": {"sites": {"Cu1": {"Vzz_1e21_V_per_m2": -1.4, "asymmetry": 0.0, "Vzz_axis": "along c", "isotope": "63Cu", "quadrupole_coupling_size_MHz": 7.44, "highest_NQR_line_MHz": 3.72}, "Cu2": {"Vzz_1e21_V_per_m2": -1.02, "asymmetry": 0.0, "Vzz_axis": "along c (towards a neighbouring S)", "isotope": "63Cu", "quadrupole_coupling_size_MHz": 5.43, "highest_NQR_line_MHz": 2.72}, "Cu3": {"Vzz_1e21_V_per_m2": -3.4, "asymmetry": 0.0, "Vzz_axis": "along c (towards a neighbouring S)", "isotope": "63Cu", "quadrupole_coupling_size_MHz": 18.1, "highest_NQR_line_MHz": 9.03}, "Cu4": {"Vzz_1e21_V_per_m2": 6.08, "asymmetry": 0.0, "Vzz_axis": "along c", "isotope": "63Cu", "quadrupole_coupling_size_MHz": 32.4, "highest_NQR_line_MHz": 16.2}, "Cu5": {"Vzz_1e21_V_per_m2": 0.84, "asymmetry": 0.0, "Vzz_axis": "along c (towards a neighbouring S)", "isotope": "63Cu", "quadrupole_coupling_size_MHz": 4.46, "highest_NQR_line_MHz": 2.23}, "S1": {"Vzz_1e21_V_per_m2": 0.99, "asymmetry": 0.0, "isotope": "33S", "quadrupole_coupling_size_MHz": 1.67, "highest_NQR_line_MHz": 0.833}, "S2": {"Vzz_1e21_V_per_m2": -3.35, "asymmetry": 0.0, "isotope": "33S", "quadrupole_coupling_size_MHz": 5.62, "highest_NQR_line_MHz": 2.81}, "S3": {"Vzz_1e21_V_per_m2": -0.64, "asymmetry": 0.0, "isotope": "33S", "quadrupole_coupling_size_MHz": 1.08, "highest_NQR_line_MHz": 0.54}}}, "structure": {"cell": {"a": 3.853, "c": 48.072}, "sites": [["Cu", "3a", 0, 0, 0], ["Cu", "6c", 0, 0, 0.1481], ["Cu", "6c", 0, 0, 0.2517], ["Cu", "6c", 0, 0, 0.3625], ["Cu", "6c", 0, 0, 0.449], ["S", "3b", 0, 0, 0.5], ["S", "6c", 0, 0, 0.1], ["S", "6c", 0, 0, 0.2986]], "relaxed_in": "r²SCAN", "starting_structure": "a calculated one from the Materials Project"}, "ground_state": {"method": "r²SCAN", "program": "dft", "energy_above_hull_meV_per_atom": 70, "magnetic_order": "none"}, "notes_on_the_results": {"notes": ["At Cu2, a coarser mesh of k-points changes the gradient by 8%.", "At Cu5, a coarser mesh of k-points changes the gradient by 18%.", "By Löwdin's projections, Cu1's d orbitals hold 9.88 electrons, and dxy + dx²−y² − (dxz + dyz)/2 − dz² is −0.02, with z along the axis of Vzz; Cu3's d orbitals hold 9.80 electrons, and dxy + dx²−y² − (dxz + dyz)/2 − dz² is −0.01, with z along the axis of Vzz; Cu4's d orbitals hold 9.75 electrons, and dxy + dx²−y² − (dxz + dyz)/2 − dz² is −0.09, with z along the axis of Vzz. These counts move charge from anions to cations, so they compare only between sites with like neighbours, and to about 0.03 electron. A positive imbalance makes Vzz more positive, but uneven p orbitals, which aren't counted, often outweigh it.", "At S1, S2 and S3, a coarser mesh of k-points may change the gradient by up to a quarter, or by 0.04 × 10²¹ V/m² where it is small.", "The remaining notes are on the crystal's structure and ground state.", "Learned potentials relaxed some other structures of this formula and put them higher, and DFT didn't calculate them, so one may still be lower."]}, "run_times": {"this_property": ["r²SCAN single point with electric field gradients (14 atoms, 1,323 k-points): 14 s on 16 vCPUs (AMD EPYC).", "r²SCAN single point with electric field gradients (14 atoms, 484 k-points): 28 s on 4 vCPUs (AMD EPYC).", "r²SCAN single point (14 atoms, 484 k-points): 41 s on 4 vCPUs (AMD EPYC).", "Together these used 8.3 vCPU-minutes."]}}